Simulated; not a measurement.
{"formula": "YMg14Hf", "space_group": "Amm2", "property": "plasma frequency and Fermi velocity", "method": {"name": "r²SCAN", "program": "The DFT code and BoltzTraP2 26.3.1", "known_error": "In our tests on 28 metals, its plasma frequencies missed the measured ones by 13% in the median and were mostly too high, most of all in the magnets Fe and FeSn, at 1.7 and 2.6 times the measured."}, "notes": ["BoltzTraP2 interpolated the bands from 1745 irreducible k-points. The sums over the Fermi surface are at 300 K, without spin–orbit coupling. The plasma frequency is Drude's, unscreened. All electrons are taken to have one mean free path λ, which isn't calculated. Correlations that make electrons heavier are left out."], "caution": "The crystal's structure or ground state is in some doubt; see the notes after the results.", "values": {"plasma_frequency_eV": 4.09, "rms_fermi_velocity_1e5_m_per_s": 5.29, "resistivity_times_mean_free_path_1e-16_ohm_m2": 17.3, "lowest_plasma_frequency_eV": 2.73, "highest_plasma_frequency_eV": 4.73, "resistivity_times_mean_free_path_along_best_axis_1e-16_ohm_m2": 13.4, "resistivity_times_mean_free_path_along_worst_axis_1e-16_ohm_m2": 34.5}, "structure": {"cell": {"a": 10.319, "b": 6.406, "c": 11.275}, "sites": [["Y", "2a", 0, 0, 0], ["Mg", "2b", 0.5, 0, 0.0022], ["Mg", "2b", 0.5, 0, 0.503], ["Mg", "4c", 0.2436, 0, 0.343], ["Mg", "4c", 0.2552, 0, 0.8338], ["Mg", "4d", 0, 0.2468, 0.2524], ["Mg", "4e", 0.5, 0.2467, 0.254], ["Mg", "8f", 0.2536, 0.2471, 0.588], ["Hf", "2a", 0, 0, 0.5132]], "relaxed_in": "r²SCAN", "starting_structure": "a calculated one from the Alexandria database"}, "ground_state": {"method": "r²SCAN", "program": "dft", "energy_above_hull_meV_per_atom": 79, "magnetic_order": "none"}, "notes_on_the_results": {"notes": ["The plasma frequency is 4.73 eV along b, 4.50 along c and 2.73 along a, with a root mean square of 4.09. On their own k-mesh, these sums have 0.53 states per eV and atom at the Fermi level.", "The resistivity times λ is 13.4 × 10⁻¹⁶ Ω m² along b, 14.4 along c and 34.5 along a, with a harmonic mean of 17.3.", "The remaining notes are on the crystal's structure and ground state.", "Learned potentials relaxed some other structures of this formula and put them higher, and DFT didn't calculate them, so one may still be lower."]}, "run_times": {"this_property": ["r²SCAN single point with band energies, 9 runs (16 atoms, 120 k-points): from 15 s (bands at 111 k-points) to 1.9 min (bands at 320 k-points) on 16 vCPUs, summing to 9.1 min.", "BoltzTraP2, band interpolation and Boltzmann transport, 5 runs (16 atoms, 10 bands): from 5 s (52 irreducible k-points) to 24 s (1,745 irreducible k-points) on 4 vCPUs (AMD EPYC), summing to 53 s.", "Together these used 2.5 vCPU-hours."]}}